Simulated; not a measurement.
{"formula": "CrI3", "space_group": "R-3", "property": "Bader charges", "method": {"name": "r²SCAN+U+rVV10 (U = 1 eV on Cr), with Bader's analysis of the density", "program": "our DFT code", "known_error": "In our tests on over 100 crystals, our DFT code's and VASP's mean charges of an element differed by 0.01 e in the median, and by about 0.3 e at most, in perchlorates, where our DFT code's match a calculation with all the electrons."}, "notes": ["A Bader charge is not an oxidation state: in a salt it's usually smaller, and in an alloy it also counts how the atoms share the space.", "Our own script averages the atoms' charges, and gives any maximum of the density on a bond between two like atoms of a non-metal or metalloid to those atoms.", "The values leave out spin–orbit coupling.", "The remaining notes are on the crystal's structure and ground state.", "In our tests on five chlorides and bromides, the gap in r²SCAN with a U was up to 1.5 eV too narrow.", "With spin–orbit coupling a gap in r²SCAN+U+rVV10 is usually too narrow, so it needn't be nearer the real one than the gap without.", "r²SCAN+U+rVV10 can choose the wrong magnetic order, or give one to a crystal that really has none."], "values": {"mean_charges_e": {"Cr": 1.24, "I": -0.41}, "mean_basin_volumes_Å3": {"Cr": 11.6, "I": 41.9}}, "structure": {"cell": {"a": 6.914, "c": 19.917}, "sites": [["Cr", "6c", 0, 0, 0.1663], ["I", "18f", 0.0014, 0.3518, 0.4212]], "relaxed_in": "r²SCAN+U+rVV10 (U = 1 eV on Cr)", "starting_structure": "a calculated one from the Open Quantum Materials Database"}, "ground_state": {"method": "r²SCAN+U+rVV10", "program": "our DFT code", "energy_above_hull_meV_per_atom": 0, "magnetic_order": "ferromagnetic"}, "run_times": {"this_property": ["Our DFT code, r²SCAN+U+rVV10 single point with Bader charges (8 atoms, 196 k-points, spin-polarised): 25 s on 16 vCPUs (AMD EPYC)."]}}